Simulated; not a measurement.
{"series": "Guests making the same hops into vacancies of amorphous ZrB₂, in which only the guest changes", "guest": "Mg", "host": "amorphous ZrB₂", "what": "One Mg atom on a site of Zr, hopping into a vacancy of that site's element beside it. A real glass needn't diffuse by vacancies, which can close up, above all when it's warm.", "method": "Plane-wave PAW DFT in our DFT code, in neutral cells at the host's own lattice, with a Gaussian smearing of 0.1 eV and no vibrational terms. r²SCAN relaxed the atoms to about 0.025 eV/Å, and ran climbing-image elastic bands to 0.06, at the one k-point (¼, ¼, ¼) and without the program's default test that a top has only one unstable direction. Its energies are single points with a search for lower electronic states, on a shifted 2×2×2 mesh, with a smooth cutoff centred on 510 eV, and are extrapolated to no smearing. PBEsol and RPBE have the same structures, scaled to the host's volume in that functional, with no relaxation or search of their own, so a very low barrier can come out negative. They start from r²SCAN's state, or for a foreign guest from V to Ni afresh, with a moment on it.", "search": "The learned potential PET-MAD-S 1.6 tried 24 random vacancies, each with up to three of its nearest like atoms. 23 stayed open at both ends of a hop with a barrier, and each took its easiest such hop. r²SCAN ran 12 of them for the host's own atom, and these are among those that it confirmed. So they aren't a fair sample of all its sites, and probably favour that atom over a guest. A guest starts from that atom's band. The potential also relaxed three bowed paths for it, and r²SCAN ran the lowest that went another way, if that was about as low. Other neighbours' hops, and the vacancy's way back round the guest, weren't tried.", "definitions": "The substitution energy is that of exchanging a host atom for the guest, with both elements as reservoirs. It and the binding count from any lower state to which the host relaxed once its atom was put back (host_settled_by_eV). A vacancy's formation energy is against its own element too. The binding is positive where the guest makes the vacancy cheaper to form. The barrier is the path's top over its start. The activation over the host's own atom is the guest's barrier, less that atom's on the same hop and less the binding. An element's reference is its crystal, relaxed in each functional: hexagonal close-packed Mg; hexagonal close-packed Zr. A rate is (kT/h) exp(−barrier/kT), with that prefactor assumed, for a guest that is already at the start. It ignores the hop back, and so is no rate of diffusion. Neighbours lie within 0.45 Å of the sum of the two covalent radii. Charges and volumes are Bader's, and are null where the program warned of unstable basins at or beside the guest, and for Be, whose charges proved erratic. Moments are Hirshfeld's, and in a host that is otherwise no magnet a small one on the cell alone may be an artefact. atoms_near lists those within 3.6 Å of the guest, by their x, y and z from it in Å. band is at the one k-point, and gives each image's distance of the guest from its start in Å, and its energy in eV. Of the other bands, an unfinished one was usually stopped as too high, so its top is no saddle, and one to no well ends under 0.05 eV below its top. band's_warnings are the program's own codes. estimated_change_at_a_relaxed_volume_eV comes from the pressures and the bulk modulus, and isn't included in any value.", "lab_check": "This sort of host hasn't been checked. In metallic glasses, changes between guests in the main method's mean activation over the host's own atom missed those in measured activation energies of diffusion by 105% of their size.", "known_errors": "Sites differ, and one guest's barriers in one host scatter by a median 60% of their mean. A missed path leaves a barrier too high. Twice as many bowed paths from another seed moved 48 barriers by a mean of 0.000 eV (0.0% of their mean size). Going from the one k-point to the mesh moved 1309 barriers of voids and vacancies by a mean of 0.05 eV (5% of their mean size), and a 3×3×3 mesh then moved 16 voids' barriers by a mean of 0.02 eV (1% of their mean size). VASP's r²SCAN, on the same structures, differed from 23 barriers by a mean of 0.005 eV (0.5% of their mean size). The test of a top's order left 13 voids' barriers unchanged, 12 of them in metallic glasses. Three more, in trial cells of nitrides, gave no comparison, as the repeat found a lower start. No larger cell was tried.", "the_host": {"cells": "3 periodic cells with no surface, chosen from four or five for a low energy and no strong Bragg peak, though so small a cell can be partly ordered or demixed. Learned potentials quenched them from the melt (NEP89, under 1 GPa, at about 9 and 40 K/ps). The learned PET-MAD-S 1.6 annealed each briefly and kept whichever of 600 or more local disturbances, swaps of unlike atoms among them, lowered it, and r²SCAN relaxed it to about zero stress. Such a glass can still settle further, and a deposited film can be more porous, less pure or crystalline.", "atoms_in_a_cell": {"B": 80, "Zr": 40}, "in_r²SCAN_without_spin": {"density_g_cm3": 5.58, "one_cell's_rough_bulk_modulus_GPa": 190, "states_at_the_Fermi_level_per_eV_and_atom": 0.25, "mean_Bader_charges_e": {"B": -0.79, "Zr": 1.57}}}, "over_the_hops": {"on_Zr_sites": {"substitution_energy_eV": {"count": 4, "mean": {"r²SCAN": 1.85, "PBEsol": 1.96, "RPBE": 1.82}, "r²SCAN's_range": [1.59, 2.08], "r²SCAN's_standard_error": 0.1, "methods'_agreement_beyond_0.05_eV": {"on_each_member's_sign": {"agree": 4, "disagree": 0}, "on_each_pair's_order": {"agree": 5, "disagree": 0, "too_close_to_tell": 1}}}, "binding_to_the_vacancy_eV": {"count": 4, "mean": {"r²SCAN": 0.18, "PBEsol": 0.18, "RPBE": 0.18}, "r²SCAN's_range": [0.05, 0.29], "r²SCAN's_standard_error": 0.06, "methods'_agreement_beyond_0.05_eV": {"on_each_member's_sign": {"agree": 4, "disagree": 0}, "on_each_pair's_order": {"agree": 4, "disagree": 0, "too_close_to_tell": 2}}}, "barrier_eV": {"count": 4, "mean": {"r²SCAN": 0.39, "PBEsol": 0.47, "RPBE": 0.41}, "r²SCAN's_range": [0.2, 0.47], "r²SCAN's_standard_error": 0.06, "methods'_agreement_beyond_0.05_eV": {"on_each_member's_sign": {"agree": 4, "disagree": 0}, "on_each_pair's_order": {"agree": 3, "disagree": 0, "too_close_to_tell": 3}}}, "activation_over_the_host's_own_atom_eV": {"count": 4, "mean": {"r²SCAN": -1.09, "PBEsol": -1.11, "RPBE": -1.09}, "r²SCAN's_range": [-1.28, -0.9], "r²SCAN's_standard_error": 0.09, "methods'_agreement_beyond_0.05_eV": {"on_each_member's_sign": {"agree": 4, "disagree": 0}, "on_each_pair's_order": {"agree": 4, "disagree": 0, "too_close_to_tell": 2}}}}}, "hops": [{"hop": 1, "cell": 1, "between_sites_of": "Zr", "barrier_eV": {"r²SCAN": 0.44, "PBEsol": 0.5, "RPBE": 0.46}, "end_over_start_eV": {"r²SCAN": -0.28, "PBEsol": -0.15, "RPBE": -0.19}, "substitution_energy_eV": {"r²SCAN": 1.85, "PBEsol": 1.94, "RPBE": 1.77}, "binding_to_the_vacancy_eV": {"r²SCAN": 0.29, "PBEsol": 0.28, "RPBE": 0.28}, "activation_over_the_host's_own_atom_eV": {"r²SCAN": -0.95, "PBEsol": -0.98, "RPBE": -0.93}, "barrier_of_the_host's_own_atom_eV": {"r²SCAN": 1.09, "PBEsol": 1.2, "RPBE": 1.11}, "vacancy's_formation_energy_with_no_guest_eV": {"r²SCAN": 4.15, "PBEsol": 4.43, "RPBE": 3.87}, "log10_of_the_hop's_rate_per_s": {"100 °C": {"r²SCAN": 7.0, "PBEsol": 6.1, "RPBE": 6.6, "spread": 0.9}, "400 °C": {"r²SCAN": 9.9, "PBEsol": 9.4, "RPBE": 9.7, "spread": 0.5}}, "in_r²SCAN": {"with_no_vacancy": {"distance_from_the_site_Å": 0.2, "neighbours": {"B": {"count": 4, "shortest_Å": 2.5, "mean_Å": 2.57}, "Zr": {"count": 6, "shortest_Å": 3.0, "mean_Å": 3.2}}, "charge_e": 1.62, "volume_Å³": 5.9, "moment_μB": 0.0}, "at_the_start": {"neighbours": {"B": {"count": 7, "shortest_Å": 2.4, "mean_Å": 2.57}, "Zr": {"count": 5, "shortest_Å": 3.04, "mean_Å": 3.22}}, "charge_e": 1.61, "volume_Å³": 6.3, "moment_μB": 0.0, "atoms_near": "B -1.07 -0.69 -2.04; B 1.96 0.49 -1.47; B -1.73 1.91 0.09; B -0.36 -2.16 -1.36; B 1.11 0.89 2.17; B 2.38 -0.98 -0.64; B -2.05 -1.47 -0.93; B 1.32 -2.32 -0.76; Zr 0.16 2.88 0.97; Zr 1.74 -1.69 1.98; B 0.16 -3.26 0.10; Zr 3.00 1.14 0.60; Zr -3.30 0.12 0.40; B -2.10 1.93 1.75; Zr 1.14 -1.08 -2.95; B 0.56 -0.18 3.37; B -2.69 1.92 -1.20; B -0.33 -1.60 3.20"}, "at_the_top": {"neighbours": {"B": {"count": 3, "shortest_Å": 2.21, "mean_Å": 2.27}, "Zr": {"count": 4, "shortest_Å": 2.87, "mean_Å": 3.22}}, "charge_e": 1.61, "volume_Å³": 6.5, "moment_μB": 0.0, "atoms_near": "B -1.03 -1.55 -1.21; B 2.14 -0.34 -0.67; B -1.73 1.21 0.99; B -1.30 2.43 -0.12; Zr 0.20 2.16 1.89; B -2.62 1.13 -0.35; B 2.59 1.24 -0.78; B -0.27 -2.94 -0.48; B 2.48 -1.79 0.19; B -2.00 -2.35 -0.10; B -1.06 -0.85 -2.78; Zr 1.23 -1.90 -2.13; B 2.16 0.41 -2.22; B 0.38 3.16 -0.27; B 1.17 0.14 3.02; B 2.05 2.56 0.18; Zr 3.06 0.36 1.43; B 1.42 -3.13 0.06; Zr -3.21 -0.68 1.24; B -2.06 1.17 2.63"}, "moving_most_across_the_top": "the guest", "at_the_end": {"neighbours": {"B": {"count": 10, "shortest_Å": 2.36, "mean_Å": 2.53}, "Zr": {"count": 5, "shortest_Å": 3.06, "mean_Å": 3.23}}, "charge_e": 1.67, "volume_Å³": 5.4, "moment_μB": 0.0}, "jump_Å": 2.54, "neighbours_left_behind": 7, "other_atoms_that_moved_over_1_Å": [], "band": [[0.0, 0.0], [0.3, 0.08], [0.7, 0.28], [1.1, 0.4], [1.7, 0.21], [2.1, -0.13], [2.5, -0.36]], "moved_with_spin": false, "rise_in_the_cell's_pressure_from_start_to_top_GPa": 0.3, "estimated_change_at_a_relaxed_volume_eV": {"barrier": 0.01}}}, {"hop": 2, "cell": 1, "between_sites_of": "Zr", "barrier_eV": {"r²SCAN": 0.47, "PBEsol": 0.68, "RPBE": 0.54}, "end_over_start_eV": {"r²SCAN": 0.09, "PBEsol": 0.19, "RPBE": 0.16}, "substitution_energy_eV": {"r²SCAN": 2.08, "PBEsol": 2.24, "RPBE": 2.04}, "binding_to_the_vacancy_eV": {"r²SCAN": 0.05, "PBEsol": 0.11, "RPBE": 0.09}, "activation_over_the_host's_own_atom_eV": {"r²SCAN": -1.28, "PBEsol": -1.38, "RPBE": -1.26}, "barrier_of_the_host's_own_atom_eV": {"r²SCAN": 1.7, "PBEsol": 1.94, "RPBE": 1.72}, "vacancy's_formation_energy_with_no_guest_eV": {"r²SCAN": 3.8, "PBEsol": 4.2, "RPBE": 3.57}, "log10_of_the_hop's_rate_per_s": {"100 °C": {"r²SCAN": 6.5, "PBEsol": 3.7, "RPBE": 5.6, "spread": 2.8}, "400 °C": {"r²SCAN": 9.6, "PBEsol": 8.0, "RPBE": 9.1, "spread": 1.6}}, "in_r²SCAN": {"with_no_vacancy": {"distance_from_the_site_Å": 0.1, "neighbours": {"B": {"count": 7, "shortest_Å": 2.5, "mean_Å": 2.6}, "Zr": {"count": 6, "shortest_Å": 3.08, "mean_Å": 3.17}}, "charge_e": 1.63, "volume_Å³": 5.8, "moment_μB": 0.0}, "at_the_start": {"neighbours": {"B": {"count": 4, "shortest_Å": 2.46, "mean_Å": 2.54}, "Zr": {"count": 5, "shortest_Å": 3.05, "mean_Å": 3.17}}, "charge_e": 1.62, "volume_Å³": 6.0, "moment_μB": 0.0, "atoms_near": "B 0.56 -1.64 1.74; B 1.44 1.78 1.09; B 0.37 -2.51 0.30; B -1.64 0.09 -2.05; B 0.08 -0.37 2.69; B -2.63 -0.40 -0.58; B -1.64 0.29 2.24; B -2.58 0.69 0.92; B -0.74 1.68 -2.22; B 0.85 1.26 2.48; Zr 1.65 2.27 -1.19; B 2.28 -2.01 -0.49; Zr -2.05 -2.01 1.30; Zr -1.25 -2.39 -1.64; Zr 0.74 -0.18 -3.11; Zr -1.05 2.85 1.25; B 1.83 -2.05 -2.09; B -0.61 3.21 -1.31; B -0.61 1.17 3.29"}, "at_the_top": {"neighbours": {"B": {"count": 5, "shortest_Å": 2.24, "mean_Å": 2.37}, "Zr": {"count": 3, "shortest_Å": 3.01, "mean_Å": 3.2}}, "charge_e": 1.61, "volume_Å³": 6.7, "moment_μB": 0.0, "atoms_near": "B -1.11 -1.54 1.18; B -0.11 2.22 0.65; B 0.86 -1.86 -1.22; B -0.63 1.34 1.90; B -1.35 -0.19 2.12; B -1.29 -2.38 -0.28; B 1.50 2.52 0.27; Zr 0.12 2.45 -1.75; B 2.45 -1.71 -0.58; Zr 2.01 -0.04 -2.35; B 1.05 2.19 1.99; B 0.33 -1.89 -2.77; B 2.58 2.01 -0.93; Zr 0.91 -3.32 0.62; B -3.15 0.49 1.61"}, "moving_most_across_the_top": "the guest", "at_the_end": {"neighbours": {"B": {"count": 8, "shortest_Å": 2.49, "mean_Å": 2.55}, "Zr": {"count": 5, "shortest_Å": 3.21, "mean_Å": 3.41}}, "charge_e": 1.68, "volume_Å³": 5.9, "moment_μB": 0.0}, "jump_Å": 2.94, "neighbours_left_behind": 6, "other_atoms_that_moved_over_1_Å": [], "band": [[0.0, 0.0], [0.3, 0.08], [0.8, 0.26], [1.2, 0.4], [1.7, 0.48], [1.9, 0.44], [2.6, 0.21], [2.9, 0.11]], "moved_with_spin": false, "rise_in_the_cell's_pressure_from_start_to_top_GPa": 0.8, "estimated_change_at_a_relaxed_volume_eV": {"barrier": 0.0}}}, {"hop": 3, "cell": 2, "between_sites_of": "Zr", "barrier_eV": {"r²SCAN": 0.43, "PBEsol": 0.54, "RPBE": 0.47}, "end_over_start_eV": {"r²SCAN": -0.69, "PBEsol": -0.71, "RPBE": -0.6}, "substitution_energy_eV": {"r²SCAN": 1.9, "PBEsol": 1.99, "RPBE": 1.89}, "binding_to_the_vacancy_eV": {"r²SCAN": 0.1, "PBEsol": 0.08, "RPBE": 0.1}, "activation_over_the_host's_own_atom_eV": {"r²SCAN": -1.22, "PBEsol": -1.25, "RPBE": -1.21}, "barrier_of_the_host's_own_atom_eV": {"r²SCAN": 1.54, "PBEsol": 1.71, "RPBE": 1.58}, "vacancy's_formation_energy_with_no_guest_eV": {"r²SCAN": 5.12, "PBEsol": 5.4, "RPBE": 4.78}, "log10_of_the_hop's_rate_per_s": {"100 °C": {"r²SCAN": 7.1, "PBEsol": 5.6, "RPBE": 6.6, "spread": 1.5}, "400 °C": {"r²SCAN": 9.9, "PBEsol": 9.1, "RPBE": 9.7, "spread": 0.8}}, "in_r²SCAN": {"with_no_vacancy": {"distance_from_the_site_Å": 0.1, "neighbours": {"B": {"count": 10, "shortest_Å": 2.35, "mean_Å": 2.53}, "Zr": {"count": 5, "shortest_Å": 2.95, "mean_Å": 3.06}}, "charge_e": 1.64, "volume_Å³": 5.2, "moment_μB": 0.0}, "at_the_start": {"neighbours": {"B": {"count": 7, "shortest_Å": 2.37, "mean_Å": 2.44}, "Zr": {"count": 4, "shortest_Å": 2.97, "mean_Å": 3.05}}, "charge_e": 1.64, "volume_Å³": 5.3, "moment_μB": 0.0, "atoms_near": "B 1.92 -0.47 -1.30; B 1.18 1.00 -1.81; B -0.96 -1.95 1.08; B -2.23 -0.80 0.58; B 1.20 0.23 2.15; B -0.04 -2.47 -0.36; B 0.34 1.62 1.87; B -0.07 2.18 -1.69; B -1.17 2.16 1.32; B -0.86 2.68 -0.29; Zr -1.18 -0.10 2.72; Zr -2.61 0.95 -1.22; Zr 2.79 1.16 0.49; Zr -0.04 -1.57 -2.71"}, "at_the_top": {"neighbours": {"B": {"count": 4, "shortest_Å": 2.17, "mean_Å": 2.22}, "Zr": {"count": 3, "shortest_Å": 2.92, "mean_Å": 3.05}}, "charge_e": 1.62, "volume_Å³": 5.9, "moment_μB": 0.0, "atoms_near": "B -0.92 -1.83 -0.72; B 1.27 0.34 -1.77; B 0.53 1.06 1.87; B -1.77 -1.25 0.74; B 0.41 1.75 -2.11; B -0.35 2.40 1.50; Zr 2.13 1.99 0.15; B -2.96 -0.08 0.25; Zr -1.88 0.65 2.31; B 2.90 -0.04 -1.18; B 2.16 0.55 2.23; Zr -0.74 -0.82 -2.98; B 0.41 -2.98 -1.10; B -1.46 -1.79 2.39"}, "moving_most_across_the_top": "the guest", "at_the_end": {"neighbours": {"B": {"count": 9, "shortest_Å": 2.42, "mean_Å": 2.6}, "Zr": {"count": 5, "shortest_Å": 3.28, "mean_Å": 3.4}}, "charge_e": 1.7, "volume_Å³": 5.7, "moment_μB": 0.0}, "jump_Å": 2.95, "neighbours_left_behind": 7, "other_atoms_that_moved_over_1_Å": [], "band": [[0.0, 0.0], [0.5, 0.22], [1.1, 0.49], [1.6, 0.3], [2.1, -0.19], [2.5, -0.49], [3.0, -0.63]], "moved_with_spin": false, "rise_in_the_cell's_pressure_from_start_to_top_GPa": 0.4, "estimated_change_at_a_relaxed_volume_eV": {"barrier": 0.01}}}, {"hop": 4, "cell": 3, "between_sites_of": "Zr", "barrier_eV": {"r²SCAN": 0.2, "PBEsol": 0.14, "RPBE": 0.18}, "end_over_start_eV": {"r²SCAN": -0.27, "PBEsol": -0.38, "RPBE": -0.26}, "substitution_energy_eV": {"r²SCAN": 1.59, "PBEsol": 1.68, "RPBE": 1.6}, "binding_to_the_vacancy_eV": {"r²SCAN": 0.25, "PBEsol": 0.22, "RPBE": 0.24}, "activation_over_the_host's_own_atom_eV": {"r²SCAN": -0.9, "PBEsol": -0.83, "RPBE": -0.97}, "barrier_of_the_host's_own_atom_eV": {"r²SCAN": 0.85, "PBEsol": 0.74, "RPBE": 0.92}, "vacancy's_formation_energy_with_no_guest_eV": {"r²SCAN": 3.72, "PBEsol": 4.1, "RPBE": 3.45}, "log10_of_the_hop's_rate_per_s": {"100 °C": {"r²SCAN": 10.2, "PBEsol": 11.0, "RPBE": 10.4, "spread": 0.8}, "400 °C": {"r²SCAN": 11.7, "PBEsol": 12.1, "RPBE": 11.8, "spread": 0.4}}, "in_r²SCAN": {"with_no_vacancy": {"distance_from_the_site_Å": 0.0, "neighbours": {"B": {"count": 7, "shortest_Å": 2.29, "mean_Å": 2.41}, "Zr": {"count": 7, "shortest_Å": 2.95, "mean_Å": 3.25}}, "charge_e": 1.64, "volume_Å³": 5.1, "moment_μB": 0.0}, "at_the_start": {"neighbours": {"B": {"count": 7, "shortest_Å": 2.19, "mean_Å": 2.4}, "Zr": {"count": 6, "shortest_Å": 2.95, "mean_Å": 3.27}}, "charge_e": 1.64, "volume_Å³": 5.6, "moment_μB": 0.0, "atoms_near": "B -0.01 0.02 2.19; B 0.23 -0.61 -2.21; B -1.51 0.68 1.60; B 1.62 0.33 -1.64; B -1.42 0.05 -1.94; B 0.82 -1.66 1.78; B -0.01 -2.59 0.66; B 2.67 0.42 -0.35; B -2.81 -0.27 0.83; Zr 1.89 -2.06 -0.96; Zr -1.20 -2.56 -1.47; Zr -0.07 2.02 -2.47; Zr -2.54 1.97 -0.44; Zr 2.70 -0.01 2.14; B -1.71 2.38 1.88"}, "at_the_top": {"neighbours": {"B": {"count": 4, "shortest_Å": 2.24, "mean_Å": 2.33}, "Zr": {"count": 4, "shortest_Å": 2.93, "mean_Å": 3.19}}, "charge_e": 1.61, "volume_Å³": 6.7, "moment_μB": 0.0, "atoms_near": "B -0.34 -0.98 1.99; B 1.28 -0.57 -1.76; B -1.86 -0.31 1.42; B 2.37 -0.51 -0.48; B -0.14 -1.49 -2.25; B -1.77 -0.85 -2.04; Zr -0.45 1.13 -2.66; B -2.06 1.40 1.73; B 0.47 -2.63 1.63; Zr -2.92 1.02 -0.59; Zr 2.36 -0.96 2.00; B 3.31 0.63 0.43; B -1.71 2.87 0.70; Zr 1.48 -2.92 -1.00; B -3.16 -1.24 0.66; B -1.60 2.88 -1.23"}, "moving_most_across_the_top": "the guest", "at_the_end": {"neighbours": {"B": {"count": 5, "shortest_Å": 2.48, "mean_Å": 2.58}, "Zr": {"count": 4, "shortest_Å": 3.23, "mean_Å": 3.39}}, "charge_e": 1.65, "volume_Å³": 6.8, "moment_μB": 0.0}, "jump_Å": 3.18, "neighbours_left_behind": 12, "other_atoms_that_moved_over_1_Å": [], "band": [[0.0, 0.0], [0.5, 0.1], [1.0, 0.2], [1.5, 0.11], [2.0, -0.05], [2.5, -0.12], [2.9, -0.2], [3.2, -0.25]], "moved_with_spin": false, "rise_in_the_cell's_pressure_from_start_to_top_GPa": -0.24, "estimated_change_at_a_relaxed_volume_eV": {"barrier": 0.0}}}], "run_times": ["r²SCAN relaxations and elastic bands in our DFT code, for a hop into a vacancy, 4 runs (119 atoms): 21 to 36 s each on one H200.", "searches for lower electronic states, and single points in r²SCAN, PBEsol and RPBE, in our DFT code, 5 runs (119 to 120 atoms): 20 to 60 s each on one H200.", "a search for paths on the learned potential PET-MAD-S 1.6, 4 runs (119 atoms): 455 to 573 s each on 4 vCPUs (AMD EPYC, Intel Xeon).", "r²SCAN relaxations and elastic bands in our DFT code, for a hop into a vacancy, 4 runs (119 atoms): 20 to 29 s each on one H100.", "searches for lower electronic states, and single points in r²SCAN, PBEsol and RPBE, in our DFT code, 10 runs (119 to 120 atoms): 21 to 66 s each on one H100.", "r²SCAN relaxations in our DFT code, of a guest on the host's site, 4 runs (120 atoms): 69 to 91 s each on 8 vCPUs (AMD EPYC 9755).", "r²SCAN relaxation of an element's crystal in our DFT code, 2 runs (2 atoms): 7 to 12 s each on 8 vCPUs (AMD EPYC).", "PBEsol relaxation of an element's crystal in our DFT code, 2 runs (2 atoms): 6 to 8 s each on 8 vCPUs (AMD EPYC).", "RPBE relaxation of an element's crystal in our DFT code, 2 runs (2 atoms): 7 to 9 s each on 8 vCPUs (AMD EPYC)."]}